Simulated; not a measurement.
{"material": "amorphous Si₇₃H₂₇ at 2.068 g/cm³", "nominal_atomic_percent": {"H": 27.0, "Si": 73.0}, "how_its_cells_were_made": "Learned potentials (NEPs) cooled 6 melts of about 126 atoms (starting temperature 2000 to 2400 K) at 4.5 to 21 K/ps, at the stated density. Of several coolings of each, the amorphous one of lowest energy was annealed by the learned potential PET-MAD. The amorphous ones were 6 from NEP89. VASP, in r²SCAN+rVV10 without spin, then relaxed each glass's atoms at 0 K. Springs hindered gas molecules from forming while it was hot. The density is an input. So fast a quench leaves far more dangling bonds than a real film has, and the composition may really crystallise or unmix.", "cell": "Number 4 of 6. One cell's values scatter about the glass's.", "atoms_in_the_cell": {"H": 34, "Si": 92}, "structure": {"method": "A learned potential's quench, last relaxed in r²SCAN+rVV10 by our DFT code.", "cubic_cell_side_angstrom": 12.81, "positions_angstrom": {"H": [[7.09, 8.4, 6.02], [9.36, 2.75, 2.32], [12.31, 8.26, 5.62], [1.69, 9.5, 10.04], [5.51, 1.55, 7.99], [10.44, 11.36, 10.82], [11.18, 10.28, 5.56], [3.2, 4.81, 8.75], [8.69, 6.08, 9.07], [7.56, 4.37, 7.81], [5.87, 11.41, 4.55], [8.49, 0.56, 5.41], [5.65, 7.44, 10.58], [7.14, 8.34, 9.15], [4.96, 8.73, 7.79], [10.48, 2.43, 4.41], [5.37, 12.51, 8.07], [8.68, 10.2, 9.38], [6.63, 0.45, 4.9], [7.02, 12.27, 9.77], [6.97, 5.52, 10.1], [3.94, 11.86, 6.56], [8.68, 6.6, 6.53], [5.06, 1.55, 10.31], [5.44, 4.17, 9.27], [9.11, 11.41, 6.66], [9.74, 3.27, 7.45], [7.63, 0.55, 2.68], [12.49, 12.2, 5.91], [6.16, 10.34, 8.55], [11.01, 10.83, 8.24], [9.24, 12.8, 9.49], [11.62, 4.15, 5.51], [9.4, 8.89, 6.55]], "Si": [[9.81, 7.51, 6.15], [7.09, 6.28, 1.38], [7.9, 11.92, 12.76], [2.87, 2.34, 2.24], [7.19, 2.32, 10.29], [10.11, 11.3, 12.27], [6.05, 3.07, 3.29], [10.51, 9.14, 0.13], [4.95, 9.39, 0.2], [9.3, 1.39, 10.0], [1.62, 11.88, 0.23], [4.11, 7.5, 7.91], [5.14, 2.4, 6.83], [5.22, 8.73, 3.59], [6.35, 7.49, 5.1], [9.86, 7.26, 3.81], [3.86, 12.48, 12.76], [7.89, 9.17, 10.12], [11.19, 4.47, 10.11], [5.24, 7.6, 1.58], [12.42, 10.8, 8.73], [3.53, 0.65, 3.76], [0.25, 0.63, 12.0], [5.97, 2.49, 1.0], [1.51, 6.42, 1.71], [5.48, 1.37, 4.76], [10.08, 6.39, 9.53], [7.47, 1.42, 12.43], [1.98, 1.16, 5.37], [4.04, 4.2, 3.1], [2.06, 8.04, 6.81], [12.52, 9.7, 5.28], [7.44, 4.53, 11.11], [1.91, 8.57, 2.35], [7.71, 4.16, 4.51], [0.41, 2.89, 0.05], [1.19, 10.31, 6.98], [10.49, 2.81, 8.66], [11.18, 0.26, 0.47], [12.35, 1.6, 8.07], [10.46, 9.16, 2.54], [0.78, 11.58, 2.36], [9.73, 3.43, 3.6], [0.66, 3.05, 2.53], [10.98, 5.36, 3.03], [6.2, 10.8, 3.23], [1.75, 9.55, 0.17], [2.88, 3.01, 6.5], [12.7, 1.49, 4.2], [8.71, 6.04, 12.54], [9.4, 7.85, 11.29], [0.48, 5.27, 3.36], [3.82, 1.94, 0.1], [5.82, 11.64, 9.18], [6.62, 4.22, 6.66], [9.74, 1.77, 12.29], [3.95, 11.46, 10.61], [5.11, 5.99, 6.37], [1.42, 4.78, 11.72], [9.55, 12.34, 5.59], [0.24, 0.06, 9.7], [6.71, 10.21, 11.83], [7.73, 6.31, 3.64], [0.26, 8.97, 9.94], [3.59, 1.96, 10.46], [3.36, 9.3, 11.31], [7.99, 11.95, 2.3], [5.96, 4.63, 0.12], [9.93, 11.38, 3.43], [0.63, 4.95, 9.55], [1.31, 6.09, 5.43], [11.09, 3.62, 12.27], [3.32, 4.93, 5.23], [4.04, 4.12, 9.77], [3.05, 9.19, 4.36], [11.38, 6.65, 7.61], [3.75, 5.82, 1.39], [0.04, 6.39, 12.74], [4.17, 7.35, 10.33], [2.88, 11.29, 3.31], [12.46, 4.84, 6.54], [11.61, 0.6, 6.07], [2.56, 12.28, 6.96], [10.79, 5.51, 0.71], [12.72, 9.51, 2.96], [2.54, 0.1, 9.31], [3.71, 5.44, 11.7], [0.98, 3.41, 7.83], [11.67, 12.79, 2.73], [12.63, 8.61, 12.17], [0.62, 7.15, 8.55], [4.52, 11.15, 1.67]]}}, "density": {"method": "It's an input.", "g_per_cm3": 2.07}, "pressure": {"method": "The static pressure at that density, in r²SCAN+rVV10 by our DFT code.", "known_error": "It was within 1.5 GPa of VASP's in 19 films. It depends on the quench, and isn't a prediction of a deposited film's stress.", "gpa": 2.3}, "thermal_conductivity": {"method": "Calculated by the harmonic theory of Allen and Feldman, in r²SCAN+rVV10 without spin, by our plane-wave PAW DFT code. That relaxed the cell's atoms again at its volume, to 0.003 eV/Å, and found its force constants by perturbation theory, at 500 eV and the k-point (¼, ¼, ¼). They were interpolated to 4×4×4 wavevectors. The long-ranged forces of the Born charges are left out in this cell, where the filled and empty levels at that k-point, which may be a defect's, lie within 0.5 eV, and the levels there are smeared by 0.05 eV. A mode's diffusivity sums its couplings to the others by the heat flux, and we gave that sum's delta function a Gaussian's standard deviation of 1.1 meV, which is four spacings of the lower half of the modes. The modes have Bose–Einstein statistics, and the structure is frozen at every temperature. Anharmonicity, the long free paths of sound waves, any electrons' heat and a film's interfaces are left out.", "known_error": "It failed its check, and can read far too low. For 17 films of silicon nitride, silicon and carbon at room temperature, it gave a median 0.7 of the measured value, and 0.4 to 1.0 for eight in ten. It told them apart no better than one constant does. Hydrogenated silicon came out at a third of the measured value, and a bulk diamond-like carbon at under a tenth. Three carbon films read 0.8 to 1.5 at room temperature, and 0.4 to 0.9 at 100 K.", "cautions": ["Some of these results are doubtful; see the notes after them."], "at_300_k_w_per_m_k": 0.522, "along_x_y_and_z_at_300_k_w_per_m_k": [0.454, 0.564, 0.549], "by_temperature_w_per_m_k": {"100 K": 0.329, "150 K": 0.417, "200 K": 0.47, "250 K": 0.502, "300 K": 0.522, "400 K": 0.545, "500 K": 0.557, "600 K": 0.564}, "notes_on_the_results": {"cautions": ["In this cell, halving or doubling the Gaussian changes the value at 100 K by 11%."]}}, "run_times": ["r²SCAN+rVV10 relaxation, perturbation theory and Allen–Feldman sums in our DFT code (126 atoms): 2,020 s on 16 vCPUs (AMD EPYC)."]}